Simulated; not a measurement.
{"formula": "CuMg2InS4", "space_group": "I-42m", "property": "phonon spectrum", "method": {"name": "harmonic phonons by finite displacements in r²SCAN", "program": "The DFT code for the forces and phonopy 4.13 for the interpolation, with our own scripts for the force constants and sums", "known_error": "In our tests of r²SCAN on insulators without moments, the highest optical frequency at Γ, without any longitudinal shift, was typically 1.3% from the measured one (91 crystals) and the entropy at 298 K 1.2% (62), with nine in ten within about 6 and 4%, but one soft polar mode was 30% too low."}, "notes": ["The force constants are from frozen waves at 4 distinct wavevectors, on a superlattice that is at least 11 Å across.", "The LO–TO splitting is from Born charges and ε∞ found by perturbation theory with r²SCAN.", "The optical frequencies at Γ are without the shift of the longitudinal modes.", "The sums over the modes are given whether or not the crystal survives to each temperature, and leave out anharmonicity and thermal expansion.", "An instability between the calculated wavevectors could be missed, as could a weak one to a uniform strain.", "The Debye temperature is that of a Debye spectrum with the same mean frequency, and can lie far from the usual one, which rests on the sound waves.", "The dispersion's lines are in the reciprocal axes of the conventional cell, and run from Γ up to the wave that doubles the primitive cell. A point with * is interpolated, which is least sure for the lowest branches, and can make a real mode imaginary. At ζ = 0 the longitudinal modes have their shift for that direction.", "Wavevectors q are in the reciprocal axes of the conventional cell.", "The remaining notes are on the crystal's structure and ground state.", "r²SCAN puts Cu's and Ag's filled d levels too high, so such a compound's gap is typically 0.6 to 1.1 eV too narrow, and can close."], "values": {"has_imaginary_modes": false, "highest_frequency_cm-1": 405, "optical_frequencies_at_gamma_cm-1": [81, 90, 90, 111, 111, 148, 186, 209, 209, 275, 275, 289, 289, 311, 311, 337, 337, 339, 347, 347, 355], "highest_longitudinal_frequency_at_gamma_cm-1": 402, "frequencies_at_zone_boundary_cm-1": {"q = (1/2, 1/2, 0)": [54, 56, 62, 72, 84, 88, 94, 106, 176, 178, 201, 218, 250, 275, 296, 301, 310, 313, 342, 343, 343, 345, 354, 364], "q = (0, 0, 1)": [59, 59, 74, 86, 86, 99, 99, 106, 123, 188, 208, 208, 247, 294, 294, 296, 303, 323, 340, 340, 344, 349, 349, 405], "q = (1/2, 0, 1/2)": [63, 68, 76, 76, 88, 88, 139, 139, 166, 170, 192, 198, 249, 270, 284, 293, 320, 322, 334, 335, 346, 349, 369, 374]}, "dispersion_cm-1": {"(ζ, 0, 0)": {"ζ = 0": [0, 0, 0, 81, 90, 90, 111, 111, 148, 186, 209, 211, 275, 275, 289, 307, 311, 311, 337, 337, 339, 347, 355, 386], "ζ = 1/4*": [39, 48, 64, 76, 89, 95, 115, 118, 149, 183, 202, 206, 268, 270, 295, 296, 314, 321, 334, 337, 338, 347, 359, 384], "ζ = 1/2*": [64, 70, 70, 76, 88, 89, 135, 143, 166, 170, 193, 195, 257, 260, 289, 292, 318, 323, 333, 344, 347, 347, 364, 375], "ζ = 3/4*": [63, 68, 74, 81, 86, 90, 119, 129, 138, 185, 203, 204, 248, 268, 292, 293, 315, 319, 337, 344, 349, 352, 359, 385], "ζ = 1": [59, 59, 74, 86, 86, 99, 99, 106, 123, 188, 208, 208, 247, 294, 294, 296, 303, 323, 340, 340, 344, 349, 349, 405]}, "(ζ, ζ, 0)": {"ζ = 0": [0, 0, 0, 81, 90, 90, 111, 111, 148, 186, 209, 211, 275, 275, 289, 307, 311, 311, 337, 337, 339, 347, 355, 386], "ζ = 1/8*": [23, 34, 53, 79, 90, 95, 105, 118, 148, 185, 200, 213, 271, 272, 296, 298, 309, 318, 335, 338, 340, 347, 357, 384], "ζ = 1/4*": [41, 64, 73, 84, 86, 88, 98, 139, 148, 182, 186, 215, 265, 271, 293, 303, 306, 319, 336, 339, 343, 345, 356, 379], "ζ = 3/8*": [52, 65, 68, 74, 84, 95, 102, 106, 171, 177, 196, 215, 256, 274, 293, 303, 308, 316, 339, 341, 344, 349, 350, 371], "ζ = 1/2": [54, 56, 62, 72, 84, 88, 94, 106, 176, 178, 201, 218, 250, 275, 296, 301, 310, 313, 342, 343, 343, 345, 354, 364]}, "(0, 0, ζ)": {"ζ = 0": [0, 0, 0, 82, 90, 90, 111, 111, 148, 194, 209, 209, 275, 275, 289, 289, 311, 311, 337, 337, 347, 347, 355, 402], "ζ = 1/4*": [22, 22, 38, 81, 90, 90, 108, 108, 144, 193, 209, 209, 272, 278, 290, 290, 305, 318, 338, 338, 347, 347, 354, 403], "ζ = 1/2*": [41, 41, 71, 78, 90, 90, 103, 103, 135, 190, 209, 209, 263, 285, 292, 292, 302, 322, 339, 339, 347, 347, 350, 404], "ζ = 3/4*": [55, 55, 75, 88, 88, 96, 99, 99, 126, 188, 208, 208, 252, 292, 293, 293, 302, 323, 340, 340, 346, 348, 348, 405], "ζ = 1": [59, 59, 74, 86, 86, 99, 99, 106, 123, 188, 208, 208, 247, 294, 294, 296, 303, 323, 340, 340, 344, 349, 349, 405]}}, "density_of_states": {"bin_width_cm-1": 25, "percent_of_modes": [0, 2, 11, 14, 4, 5, 3, 8, 5, 0, 8, 8, 9, 16, 7, 2, 0]}, "mean_frequency_cm-1": 220, "mean_frequency_by_element_cm-1": {"Cu": 103, "Mg": 262, "In": 125, "S": 252}, "debye_temperature_of_the_mean_frequency_K": 421, "widest_gap_cm-1": 23, "branch_groups": [{"branches": 12, "range_cm-1": [0, 224], "kinetic_energy_percent": {"S": 34, "Cu": 24, "Mg": 21, "In": 21}}, {"branches": 6, "range_cm-1": [247, 323], "kinetic_energy_percent": {"S": 86}}, {"branches": 6, "range_cm-1": [333, 405], "kinetic_energy_percent": {"Mg": 54, "S": 46}}], "zero_point_energy_meV_per_atom": 40.9, "vibrational_free_energy_meV_per_atom": {"50 K": 40, "100 K": 37, "200 K": 21, "298 K": -5, "600 K": -124, "1000 K": -342}, "vibrational_entropy_J_per_K_mol_atoms": {"50 K": 3.3, "100 K": 9.5, "200 K": 20.8, "298 K": 29.2, "600 K": 45.7, "1000 K": 58.2}, "isochoric_heat_capacity_J_per_K_mol_atoms": {"50 K": 6.0, "100 K": 12.5, "200 K": 19.8, "298 K": 22.3, "600 K": 24.2, "1000 K": 24.7}, "isochoric_specific_heat_at_298_K_J_per_g_K": 0.503, "mean_on_site_force_constant_N_per_m": {"Cu": 50, "Mg": 114, "In": 161, "S": 136}, "rms_displacement_along_one_axis_at_298_K_Å": {"Cu": 0.135, "Mg": 0.111, "In": 0.105, "S": 0.103}, "rms_displacement_along_one_axis_at_0_K_Å": {"Cu": 0.056, "Mg": 0.059, "In": 0.041, "S": 0.053}, "rms_displacement_by_axis_at_298_K_Å": {"Cu": {"c": 0.139, "perpendicular to c": 0.133}, "Mg": {"c": 0.111, "perpendicular to c": 0.111}, "In": {"c": 0.105, "perpendicular to c": 0.105}, "S": {"c": 0.102, "perpendicular to c": 0.103}}}, "structure": {"cell": {"a": 5.609, "c": 11.159}, "sites": [["Cu", "2a", 0, 0, 0], ["Mg", "4d", 0, 0.5, 0.25], ["In", "2b", 0, 0, 0.5], ["S", "8i", 0.2385, 0.2385, 0.1223]], "relaxed_in": "r²SCAN", "starting_structure": "a calculated one, made by putting other elements into a structure from the Materials Project or the Crystallography Open Database and relaxing it with the learned potential PET-OMat"}, "ground_state": {"method": "r²SCAN", "program": "dft", "energy_above_hull_meV_per_atom": 28, "magnetic_order": "none"}, "notes_on_the_results": {"notes": ["The zone's boundary is listed only where a wave doubles the cell. The softest mode there has 64% of its kinetic energy on In and 24% on S, and moves the atoms mostly perpendicular to c. In moves furthest."]}, "run_times": {"this_property": ["r²SCAN single point, 11 runs (8 atoms, 128 k-points): 14 to 21 s each on 4 vCPUs (AMD EPYC), summing to 3.1 min.", "r²SCAN single point, 24 runs (16 atoms, 64 k-points): 11 to 18 s each on 16 vCPUs, summing to 5.6 min.", "r²SCAN DFPT permittivity and Born charges with their ground state (8 atoms, 5×5×5 k-mesh, further k-points of its own for the field's response): 19 s on 16 vCPUs (AMD EPYC).", "phonopy, phonon spectrum and thermal properties from given force constants (8 atoms): 2 s on 4 vCPUs (Intel Xeon).", "phonopy, phonon density of states from given force constants (8 atoms): 1 s on 4 vCPUs (Intel Xeon).", "phonopy, phonon dispersion from given force constants (8 atoms): 1 s on 4 vCPUs (Intel Xeon).", "Together these used 1.8 vCPU-hours."]}}